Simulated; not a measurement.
{"formula": "MgPd4Ag3", "space_group": "I4/mmm", "property": "Bader charges", "method": {"name": "r²SCAN, with Bader's analysis of the density", "program": "our DFT code", "known_error": "In our tests on over 100 crystals, our DFT code's and VASP's mean charges of an element differed by 0.01 e in the median, and by about 0.3 e at most, in perchlorates, where our DFT code's match a calculation with all the electrons."}, "notes": ["Sites are numbered by element in the order of the structure's list, and are given only where an element's atoms differ by 0.05 e or more.", "A Bader charge is not an oxidation state: in a salt it's usually smaller, and in an alloy it also counts how the atoms share the space.", "Our own script averages the atoms' charges, and gives any maximum of the density on a bond between two like atoms of a non-metal or metalloid to those atoms.", "Electrons between the atoms, as in an electride, count as an atom's unless the density has a maximum there."], "values": {"mean_charges_e": {"Mg": 1.6, "Pd": -0.41, "Ag": 0.01}, "charges_of_unlike_sites_e": {"Ag1": -0.19, "Ag2": 0.12}, "mean_basin_volumes_Å3": {"Mg": 5.5, "Pd": 18.2, "Ag": 16.3}}, "structure": {"cell": {"a": 4.098, "c": 15.148}, "sites": [["Mg", "2a", 0, 0, 0], ["Pd", "8g", 0, 0.5, 0.1221], ["Ag", "2b", 0, 0, 0.5], ["Ag", "4e", 0, 0, 0.2501]], "relaxed_in": "r²SCAN", "starting_structure": "a calculated one from the Alexandria database"}, "ground_state": {"method": "r²SCAN", "program": "our DFT code", "energy_above_hull_meV_per_atom": 19, "magnetic_order": "none"}, "run_times": {"this_property": ["Our DFT code, r²SCAN single point with Bader charges (8 atoms, 800 k-points): 23 s on 4 vCPUs (AMD EPYC)."]}}